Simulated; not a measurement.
{"material": "amorphous SiO₂/largely crystalline HfO₂ with an oxide layer of 75% Ti and 25% Mo", "family": "dipole layers between amorphous silica and largely crystalline hafnia", "design": {"dopant": "Ti", "codopant": "Mo", "share": 25}, "added_cations_1e14_per_cm2": {"Mo": 1.81, "Ti": 5.44}, "method": "Learned potentials made this structure. NEP89 quenched the two films, and PET-MAD relaxed them, and then, with every mass set to 25 u, melted the middle of the stack at 5000 K, held it at 3200 K for 4.5 ps, cooled it to 1400 K in 9 ps and then to 100 K, and relaxed it. r²SCAN at 500 eV (PAW, Γ point, dipole correction) then relaxed it for up to 12 steps, towards 0.12 eV/Å. Atoms tagged 0 stayed where the potentials put them, and those tagged 2 moved as one body. The undoped stacks' and crystalline oxides' values were calculated beforehand in the DFT code, with the same PAW files. A threshold shift is the vacuum step of a blank, which is the same stack with a layer of HfO₂, less this stack's.", "check_against_measurements": "This method missed its check: for six elements, differences between mean shifts were 0.32 V off, where 0.25 was allowed and predicting no change gives 0.44. That supports a large change's direction, and not its size. The other quantities are unchecked. No measured shift was compared for Mo. Measured with Ti alone, in other stacks: about +0.25 V for 1 nm of its oxide (Maeng et al., Applied Physics Letters 96, 082905, 2010).", "limits": "There is no silicon channel, gate metal or fixed charge, and the layer was put at the interface by hand. The potentials have no explicit long-range electrostatics. PET-MAD's energies favour large dipoles more than r²SCAN's do, so it probably exaggerates differences between layers. The slab's free faces can set its gap. The melt's height is fixed by an assumed volume for each oxide, which the added thickness mostly repeats.", "note": "This is one small glass. Its step scatters from glass to glass by 0.6 to 1.2 V, depending on the layer, so only the mean of many is a prediction. A state's shares are as the DFT code divides it among the atoms, and another division would give other shares.", "zero_of_the_shifts": "The blank only adds HfO₂ to HfO₂, which should shift nothing, yet its vacuum step lies 0.26 ± 0.05 V from that of the stack with no layer, for an unknown cause. So the zero of these shifts is unsure by about that much, and those from the blank were mostly more negative than the measured ones. This layer's mean shift is negative from the blank and positive from the stack with no layer, so the calculation doesn't show which way it moves a threshold.", "threshold_shift_of_all_cells_V": {"mean": -0.128, "standard_error": 0.061, "cells": 125, "mean_from_the_stack_with_no_layer": 0.131}, "r2SCAN": {"vacuum_step_hafnia_less_silica_eV": -1.353, "slab_gap_eV": 3.206, "highest_filled_state_shares": {"Si": 0.0, "O": 0.95, "Hf": 0.04, "Ti": 0.0, "Mo": 0.0}, "lowest_empty_state_shares": {"Si": 0.0, "O": 0.33, "Hf": 0.03, "Ti": 0.2, "Mo": 0.44}, "threshold_shift_V": -0.952, "largest_force_left_eV_per_angstrom": 0.082, "dopants": {"Mo": {"effective_coordination_number": 3.7, "oxygen_bond_angstrom": 1.789, "share_of_its_oxygens_on_Si": 0.0, "share_of_its_oxygens_on_Hf": 0.67}, "Ti": {"effective_coordination_number": 4.2, "oxygen_bond_angstrom": 1.854, "share_of_its_oxygens_on_Si": 0.55, "share_of_its_oxygens_on_Hf": 0.32}}, "Si_O_Si_bridges": 41, "oxygens_on_one_Si": 14, "O_O_bonds": 0}, "structure_from_the_learned_potentials": {"cell_angstrom": [10.5, 10.5, 30.0], "elements": "Si O Si Si Si O O Si O O Si O O O O O Si O Si O O O O Si O Si Si O O O O Si O O O Si Si Si O O O Si Si Si Si O Si O O O O O O Si O O Si O O O O O O O O O Si O O Si O O Hf Hf O O O O Hf O Hf O O O O O O O Hf O O O O Hf Hf O O O Hf Hf O O Hf Hf O O O Hf O O O O O O O Hf Hf O Hf O O O O O O O O Hf O Hf O Hf Hf O O Hf O Hf O Hf O Hf Hf O O O O Ti O O O O O O Ti Mo Ti O Ti O Ti O O O Mo O O O Ti O", "tags": "00010100000110000111010101100011010000111011011010101100001101001110101121222121112211121121222212212221221122112221221111221112121121122122111111111111111111111111111111", "positions_angstrom": [[4.517, 4.554, 6.465], [3.075, 4.313, 7.158], [4.161, 9.939, 6.482], [6.33, 9.33, 12.545], [8.043, 7.101, 6.548], [4.274, 0.531, 10.475], [4.951, 3.144, 5.808], [3.866, 0.668, 8.963], [1.1, 3.578, 8.825], [8.564, 9.489, 8.914], [5.426, 1.963, 6.825], [9.451, 8.126, 13.054], [1.128, 2.728, 12.797], [9.339, 2.092, 8.553], [1.422, 2.11, 6.718], [8.844, 5.83, 5.951], [1.598, 0.598, 7.298], [7.626, 1.131, 15.441], [5.108, 3.292, 13.108], [7.191, 9.828, 11.248], [9.036, 8.365, 6.61], [5.273, 5.555, 15.554], [6.899, 2.22, 7.391], [8.473, 5.222, 13.581], [2.257, 0.732, 8.777], [6.885, 6.678, 11.241], [8.428, 9.121, 10.451], [7.51, 6.721, 8.045], [4.508, 1.939, 8.179], [8.569, 0.456, 6.656], [1.871, 5.001, 18.647], [10.5, 9.176, 12.422], [5.689, 4.797, 7.572], [3.061, 6.75, 13.585], [2.621, 10.382, 6.263], [6.006, 6.187, 8.344], [9.541, 4.578, 6.667], [8.461, 1.982, 7.172], [5.91, 7.677, 12.229], [5.987, 6.103, 9.995], [9.89, 9.569, 10.999], [9.264, 9.726, 7.446], [5.096, 3.968, 16.016], [1.992, 7.937, 13.871], [1.624, 3.633, 7.272], [4.851, 3.045, 14.707], [9.67, 7.644, 14.594], [5.227, 0.574, 6.01], [8.096, 7.546, 10.629], [0.638, 4.596, 6.407], [1.584, 1.399, 15.565], [5.017, 7.252, 7.623], [1.438, 8.425, 12.413], [4.024, 0.812, 12.027], [9.304, 4.631, 8.3], [4.519, 5.859, 5.474], [5.155, 7.275, 5.997], [0.322, 10.137, 7.491], [7.534, 5.655, 12.31], [5.045, 10.277, 12.751], [6.736, 7.377, 5.613], [9.9, 4.739, 12.989], [4.384, 8.617, 5.575], [4.37, 9.854, 8.121], [0.095, 10.456, 13.422], [9.883, 3.457, 10.766], [10.186, 3.287, 12.341], [8.979, 3.137, 6.15], [5.478, 10.418, 15.973], [10.008, 3.449, 9.185], [5.028, 4.878, 12.874], [9.187, 2.169, 12.968], [3.659, 2.875, 23.006], [1.948, 6.447, 20.373], [8.902, 1.464, 22.521], [3.661, 1.503, 24.48], [1.912, 3.993, 22.704], [3.722, 0.088, 20.52], [0.16, 2.879, 23.001], [7.15, 2.751, 20.84], [5.391, 1.282, 20.428], [7.727, 10.149, 17.464], [5.408, 1.465, 22.52], [3.657, 6.763, 24.451], [3.942, 7.95, 17.127], [0.175, 7.903, 20.817], [7.182, 9.376, 13.88], [1.914, 9.25, 22.692], [5.404, 6.56, 20.374], [6.463, 2.45, 12.771], [7.16, 4.324, 24.525], [0.113, 5.466, 20.227], [3.656, 4.321, 24.526], [0.163, 8.133, 22.972], [5.408, 5.471, 24.09], [8.908, 3.99, 22.709], [0.106, 4.2, 16.612], [3.665, 9.559, 24.51], [8.912, 0.209, 24.098], [0.086, 8.711, 18.878], [5.407, 3.991, 22.714], [0.162, 4.324, 24.519], [7.162, 8.13, 22.976], [3.538, 3.781, 18.885], [0.159, 6.763, 24.444], [5.405, 6.718, 22.498], [3.61, 2.659, 20.85], [8.819, 6.418, 20.41], [5.417, 9.248, 22.695], [1.912, 6.723, 22.494], [5.567, 0.061, 18.733], [5.32, 2.662, 18.908], [7.157, 1.505, 24.482], [0.164, 9.561, 24.51], [0.161, 1.504, 24.471], [8.808, 1.432, 20.326], [3.664, 8.131, 22.974], [7.157, 6.764, 24.453], [6.5, 1.278, 17.237], [3.692, 7.858, 20.836], [10.499, 1.733, 17.897], [3.145, 10.315, 17.323], [8.904, 6.72, 22.495], [7.166, 9.56, 24.515], [7.074, 5.33, 20.509], [3.73, 5.331, 20.314], [8.721, 7.76, 18.93], [1.911, 5.471, 24.083], [6.895, 7.832, 16.619], [7.157, 2.877, 23.007], [0.152, 2.242, 20.806], [7.282, 9.26, 19.294], [8.909, 5.471, 24.085], [2.012, 7.827, 18.934], [7.145, 7.865, 20.908], [5.414, 0.209, 24.099], [1.915, 1.467, 22.519], [7.017, 3.931, 18.965], [8.912, 9.248, 22.693], [1.915, 0.209, 24.096], [2.386, 2.143, 18.607], [2.0, 1.342, 20.442], [3.611, 9.156, 19.035], [5.014, 7.962, 14.868], [7.115, 0.178, 20.729], [0.481, 9.76, 17.072], [3.797, 3.898, 16.935], [5.48, 6.922, 17.033], [9.153, 8.782, 15.592], [2.626, 9.207, 14.662], [5.622, 5.491, 18.387], [6.418, 3.377, 16.784], [8.793, 4.907, 18.63], [7.917, 2.101, 18.563], [4.813, 6.528, 13.831], [1.295, 0.815, 17.295], [3.998, 9.354, 15.886], [5.51, 8.018, 18.96], [7.474, 9.444, 15.721], [0.756, 7.344, 14.748], [1.385, 1.159, 13.697], [4.049, 2.413, 12.268], [0.084, 6.815, 17.528], [1.479, 10.282, 19.307], [0.096, 5.143, 18.004], [8.709, 6.357, 14.697], [2.576, 0.425, 12.596], [9.292, 10.147, 19.61], [7.75, 2.275, 14.023], [7.798, 4.032, 14.436]]}, "structure_after_r2SCAN": {"cell_angstrom": [10.5, 10.5, 30.0], "elements": "Si O Si Si Si O O Si O O Si O O O O O Si O Si O O O O Si O Si Si O O O O Si O O O Si Si Si O O O Si Si Si Si O Si O O O O O O Si O O Si O O O O O O O O O Si O O Si O O Hf Hf O O O O Hf O Hf O O O O O O O Hf O O O O Hf Hf O O O Hf Hf O O Hf Hf O O O Hf O O O O O O O Hf Hf O Hf O O O O O O O O Hf O Hf O Hf Hf O O Hf O Hf O Hf O Hf Hf O O O O Ti O O O O O O Ti Mo Ti O Ti O Ti O O O Mo O O O Ti O", "tags": "00010100000110000111010101100011010000111011011010101100001101001110101121222121112211121121222212212221221122112221221111221112121121122122111111111111111111111111111111", "positions_angstrom": [[4.517, 4.554, 6.465], [3.075, 4.313, 7.158], [4.161, 9.939, 6.482], [6.378, 9.358, 12.557], [8.043, 7.101, 6.548], [4.267, 0.59, 10.48], [4.951, 3.144, 5.808], [3.866, 0.668, 8.963], [1.1, 3.578, 8.825], [8.564, 9.489, 8.914], [5.426, 1.963, 6.825], [9.448, 8.175, 13.085], [1.131, 2.746, 12.751], [9.339, 2.092, 8.553], [1.422, 2.11, 6.718], [8.844, 5.83, 5.951], [1.598, 0.598, 7.298], [7.603, 1.171, 15.493], [5.114, 3.334, 13.162], [7.275, 9.842, 11.281], [9.036, 8.365, 6.61], [5.245, 5.627, 15.621], [6.899, 2.22, 7.391], [8.469, 5.246, 13.595], [2.257, 0.732, 8.777], [6.892, 6.69, 11.249], [8.473, 9.104, 10.45], [7.51, 6.721, 8.045], [4.508, 1.939, 8.179], [8.569, 0.456, 6.656], [1.749, 5.069, 18.691], [10.528, 9.173, 12.424], [5.689, 4.797, 7.572], [3.056, 6.745, 13.676], [2.621, 10.382, 6.263], [6.006, 6.187, 8.344], [9.541, 4.578, 6.667], [8.461, 1.982, 7.172], [5.953, 7.715, 12.241], [5.987, 6.118, 10.001], [9.957, 9.502, 10.968], [9.264, 9.726, 7.446], [5.062, 4.041, 16.071], [1.977, 7.934, 13.934], [1.624, 3.633, 7.272], [4.876, 3.094, 14.766], [9.637, 7.684, 14.624], [5.227, 0.574, 6.01], [8.112, 7.536, 10.625], [0.638, 4.596, 6.407], [1.55, 1.424, 15.556], [5.017, 7.252, 7.623], [1.449, 8.4, 12.459], [4.042, 0.841, 12.043], [9.304, 4.631, 8.3], [4.519, 5.859, 5.474], [5.155, 7.275, 5.997], [0.322, 10.137, 7.491], [7.536, 5.656, 12.313], [5.088, 10.308, 12.722], [6.736, 7.377, 5.613], [9.902, 4.765, 13.013], [4.384, 8.617, 5.575], [4.37, 9.854, 8.121], [0.101, 10.496, 13.37], [9.852, 3.484, 10.767], [10.179, 3.319, 12.341], [8.979, 3.137, 6.15], [5.433, 10.477, 16.015], [10.008, 3.449, 9.185], [5.035, 4.921, 12.936], [9.183, 2.211, 12.992], [3.526, 2.928, 23.056], [1.833, 6.508, 20.416], [8.77, 1.517, 22.571], [3.528, 1.556, 24.531], [1.779, 4.046, 22.754], [3.615, 0.16, 20.536], [0.028, 2.932, 23.052], [7.028, 2.818, 20.898], [5.281, 1.369, 20.468], [7.675, 10.207, 17.506], [5.275, 1.518, 22.57], [3.524, 6.816, 24.502], [3.862, 8.009, 17.155], [0.05, 7.964, 20.852], [7.179, 9.424, 13.92], [1.781, 9.303, 22.742], [5.293, 6.639, 20.423], [6.474, 2.516, 12.797], [7.027, 4.376, 24.575], [0.005, 5.521, 20.286], [3.523, 4.374, 24.577], [0.03, 8.186, 23.023], [5.275, 5.524, 24.14], [8.775, 4.043, 22.76], [-0.008, 4.296, 16.631], [3.533, 9.612, 24.561], [8.78, 0.262, 24.148], [-0.03, 8.794, 18.904], [5.275, 4.044, 22.765], [0.029, 4.376, 24.569], [7.03, 8.183, 23.027], [3.416, 3.839, 18.914], [0.026, 6.816, 24.494], [5.272, 6.771, 22.548], [3.468, 2.724, 20.892], [8.72, 6.493, 20.457], [5.284, 9.301, 22.746], [1.779, 6.776, 22.544], [5.511, 0.183, 18.768], [5.21, 2.786, 18.985], [7.024, 1.558, 24.532], [0.031, 9.614, 24.561], [0.029, 1.557, 24.522], [8.683, 1.492, 20.396], [3.531, 8.184, 23.024], [7.024, 6.816, 24.503], [6.477, 1.348, 17.272], [3.567, 7.919, 20.887], [10.416, 1.794, 17.848], [3.074, 10.372, 17.367], [8.771, 6.772, 22.545], [7.033, 9.613, 24.566], [6.964, 5.41, 20.574], [3.627, 5.404, 20.326], [8.606, 7.837, 18.981], [1.778, 5.524, 24.133], [6.84, 7.909, 16.699], [7.024, 2.93, 23.058], [0.031, 2.298, 20.847], [7.173, 9.339, 19.353], [8.776, 5.524, 24.135], [1.899, 7.894, 18.977], [7.026, 7.942, 20.953], [5.282, 0.262, 24.15], [1.783, 1.52, 22.569], [6.916, 4.017, 19.031], [8.779, 9.301, 22.743], [1.782, 0.262, 24.147], [2.277, 2.191, 18.631], [1.877, 1.406, 20.482], [3.479, 9.219, 19.08], [4.993, 8.036, 14.892], [6.995, 0.247, 20.798], [0.426, 9.812, 17.102], [3.748, 3.966, 16.972], [5.415, 7.008, 17.106], [9.111, 8.804, 15.64], [2.587, 9.223, 14.704], [5.558, 5.601, 18.437], [6.373, 3.465, 16.86], [8.692, 4.991, 18.692], [7.832, 2.177, 18.631], [4.815, 6.575, 13.896], [1.231, 0.876, 17.297], [3.953, 9.421, 15.933], [5.388, 8.117, 19.018], [7.443, 9.498, 15.768], [0.719, 7.364, 14.795], [1.387, 1.191, 13.683], [4.058, 2.434, 12.337], [-0.032, 6.889, 17.582], [1.369, 10.347, 19.348], [-0.02, 5.215, 18.041], [8.675, 6.395, 14.701], [2.605, 0.424, 12.618], [9.181, 10.228, 19.658], [7.747, 2.311, 14.058], [7.796, 4.064, 14.47]]}, "run_times": ["melt and quench of 2 cells with the learned potential PET-MAD, 64 runs (170 atoms): 2,052 to 5,872 s each on 4 vCPUs (AMD EPYC, Intel Xeon).", "r²SCAN relaxation, 127 runs (170 atoms): 117 to 719 s each on 16 vCPUs (AMD EPYC, Intel Xeon).", "HSE06 single point, 4 runs (170 atoms): 478 to 1,026 s each on 16 vCPUs (AMD EPYC, Intel Xeon)."]}